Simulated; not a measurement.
{"formula": "Au12In5Ga2", "space_group": "C2/m", "property": "Bader charges", "method": {"name": "r²SCAN, with Bader's analysis of the density", "program": "our DFT code", "known_error": "In our tests on over 100 crystals, our DFT code's and VASP's mean charges of an element differed by 0.01 e in the median, and by about 0.3 e at most, in perchlorates, where our DFT code's match a calculation with all the electrons."}, "notes": ["Sites are numbered by element in the order of the structure's list, and are given only where an element's atoms differ by 0.05 e or more.", "A Bader charge is not an oxidation state: in a salt it's usually smaller, and in an alloy it also counts how the atoms share the space.", "Our own script averages the atoms' charges, and gives any maximum of the density on a bond between two like atoms of a non-metal or metalloid to those atoms.", "Electrons between the atoms, as in an electride, count as an atom's unless the density has a maximum there.", "The values leave out spin–orbit coupling."], "values": {"mean_charges_e": {"Au": -0.46, "In": 0.82, "Ga": 0.75}, "charges_of_unlike_sites_e": {"Au1": -0.42, "Au2": -0.62, "Au3": -0.45, "Au4": -0.42}, "mean_basin_volumes_Å3": {"Au": 21.6, "In": 17.6, "Ga": 12.1}}, "structure": {"cell": {"a": 11.979, "b": 8.932, "c": 7.263, "beta": 106.94}, "sites": [["Au", "4i", 0.1334, 0, 0.577], ["Au", "4i", 0.4924, 0, 0.7032], ["Au", "8j", 0.1271, 0.226, 0.2587], ["Au", "8j", 0.1444, 0.2289, 0.8533], ["In", "2a", 0, 0, 0], ["In", "4i", 0.2906, 0, 0.3656], ["In", "4i", 0.3322, 0, 0.9206], ["Ga", "4h", 0, 0.2402, 0.5]], "relaxed_in": "r²SCAN", "starting_structure": "a calculated one from the Alexandria database"}, "ground_state": {"method": "r²SCAN", "program": "our DFT code", "energy_above_hull_meV_per_atom": 34, "magnetic_order": "none"}, "run_times": {"this_property": ["Our DFT code, r²SCAN single point with Bader charges (19 atoms, 294 k-points): 49 s on 16 vCPUs (Intel Xeon)."]}}